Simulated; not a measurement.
{"formula": "LaOS", "space_group": "Cmce", "property": "orbital make-up of the electronic states", "method": {"name": "r²SCAN, with Löwdin's projections of the states", "program": "our DFT code", "known_error": "In our tests on 61 crystals, our DFT code and VASP agreed within 0.05 eV on a centre and 1 point on a share nine times in ten, but another choice of orbitals often changes a share by 10 to 60% of itself, and typically moves a centre by 0.1 eV, or by 0.3 for an early metal's d and 0.7 for a metal's p."}, "notes": ["Our DFT code projects the states on free atoms' orbitals, made orthogonal by Löwdin's method, and our own script averages over energy, so counts and shares are approximate.", "A shell's centre is the mean energy of the middle 80% of its filled states, over all its element's atoms, and its marks are the means around their 10% and 90% points. Its count includes its share of the bonds, so a formally empty shell has one too.", "What a shell has below the lowest energy that is counted, as in the 2s bands of N, O and F, is left out, so its count can be short.", "Energies are from the valence-band top, and states are counted down to −12 eV. A shell may have gaps between its marks, so its centre is a mean and needn't be a level. Weight in a distant band can pull a mark far out, and the centre too.", "The shares of the highest filled and the lowest empty state are means over any states that are degenerate with them. Those within 0.3 eV can differ, since a flatter band nearby can outweigh that state.", "The rest of the states lies in shells that aren't named, such as most elements' outer s, or in no orbital, as between the atoms. Most metals' empty p shells aren't projected on, so their neighbours' counts and shares take in part of that weight.", "The d shell of La is wide enough to take in part of the neighbours' states, so its weight in the filled states can be too high.", "The f shell of La is empty in the free atom, so its count is mixed in from other states, and its weight in the filled states depends much on the projection.", "r²SCAN puts the empty f levels of La too low, so their share of the lowest empty states can be too high.", "The remaining notes are on the crystal's structure and ground state.", "The gap in r²SCAN is typically 20 to 30% too narrow, by our tests."], "structure": {"cell": {"a": 13.269, "b": 5.95, "c": 5.945}, "sites": [["La", "8d", 0.1612, 0, 0], ["O", "8e", 0.25, 0.2442, 0.25], ["S", "8f", 0, 0.1247, 0.625]], "relaxed_in": "r²SCAN", "starting_structure": "a measured one from the Crystallography Open Database"}, "values": {"filled_shells": {"La 5d": {"electrons_per_atom": 1.3, "centre_eV": -3.61, "lower_mark_eV": -5.5, "upper_mark_eV": -1.9}, "La 4f": {"electrons_per_atom": 0.2, "centre_eV": -2.76, "lower_mark_eV": -3.9, "upper_mark_eV": -1.2}, "O 2p": {"electrons_per_atom": 4.7, "centre_eV": -3.27, "lower_mark_eV": -4.0, "upper_mark_eV": -2.4}, "S 3p": {"electrons_per_atom": 4.3, "centre_eV": -3.2, "lower_mark_eV": -5.5, "upper_mark_eV": -1.1}}, "shares_within_0.3_eV_of_the_valence_band_top_percent": {"S 3p": 87, "La 5d": 8, "La 4f": 4, "O 2p": 1, "the rest": 1}, "shares_within_0.3_eV_of_the_conduction_band_bottom_percent": {"S 3p": 49, "La 5d": 21, "La 4f": 10, "O 2p": 2, "the rest": 19}, "shares_of_the_highest_filled_state_percent": {"S 3p": 88, "La 5d": 7, "La 4f": 4, "the rest": 1}, "shares_of_the_lowest_empty_state_percent": {"S 3p": 48, "La 5d": 22, "La 4f": 8, "O 2p": 1, "the rest": 20}}, "ground_state": {"method": "r²SCAN", "program": "our DFT code", "energy_above_hull_meV_per_atom": 0, "magnetic_order": "none"}, "run_times": {"this_property": ["Our DFT code, r²SCAN single point with density of states (12 atoms, 5×5×5 k-mesh, 10×10×10 k-mesh for the density of states): 15 s on 16 vCPUs (AMD EPYC)."]}}